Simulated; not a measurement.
{"material": "I4/mmm SrGa₄(103) on P-3m1 HfTe₂(0001)", "family": "joints between two conductors", "design": {"substrate": "HfTe2", "film": "SrGa4", "fit": 1}, "method": "One abrupt interface between two stoichiometric slabs in vacuum, at 0 K, with the film strained to the substrate. Each crystal was relaxed beforehand in r²SCAN+rVV10 in VASP. The learned potential PET-MAD ranked its faces and endings, and with D3 chose the arrangement, and but for a ferromagnet set the film's thinning and inner displacements and each slab's far face, which DFT holds as they are. r²SCAN+rVV10 in our DFT code (PAW, 480 eV, dipole correction) relaxed up to 6 Å on each side of the interface, and the same atoms of each slab alone, for up to three pairs of endings. The values are those of the pair with the highest work of separation less what its two cuts cost in the potential.", "check_against_measurements": {"summary": "The works were compared with published values for 30 pairs. The 6 pairs of solid elements, whose values rest on estimated surface energies, were 0.27 J/m² off (root mean square), but the 24 of a metal on a carbide, nitride or boride, mostly measured as liquid drops and then raised by 28% (the median by which the solid metals' calculated surface energies exceed their liquids' measured surface tensions), were 1.3 J/m² too high on average, and their differences hardly beat predicting none (1.15 against 1.26 J/m²). The work functions of 41 faces, nearly all of elements, were 0.31 eV off, and 0.11 eV too low on average. Works between other compounds, and the distance, are unchecked. About a fifth of the library was added after this comparison: most of its magnets, ordered alloys and semimetals, every crystal of over 24 atoms, and those with Pr, Nd or a noble gas.", "properties": {"work of separation": {"bar": "missed, with an error in a change of 1.18 J/m², against a bar of 0.45 and 1.44 for predicting no change", "least_change_taken_as_resolved": "1.45 J/m²"}, "contact potential": {"bar": "missed, with an error in a change of 0.41 eV, against a bar of 0.30 and 0.82 for predicting no change", "least_change_taken_as_resolved": "0.45 eV"}}}, "warnings": ["Nothing tests whether the two crystals would react, or whether this interface could be grown. Other faces, endings or oxygen contents can give very different values."], "substrate": {"formula": "HfTe2", "space_group": "P-3m1", "lattice_lengths_A": [3.964, 3.964, 6.768], "face": "(0001)", "cells_in_the_ending": 1, "outer_planes_before_relaxing": "Te, Hf at 1.7 Å", "bare_work_function_eV": 4.9}, "film": {"formula": "SrGa4", "space_group": "I4/mmm", "lattice_lengths_A": [4.405, 4.405, 10.643], "face": "(103)", "cells_in_the_ending": 1, "outer_planes_before_relaxing": "Ga₂, Sr at 0.7 Å, Ga₂ at 1.2 Å, Ga₂ at 2.9 Å", "bare_work_function_eV": 4.04}, "fit": "4 cells of SrGa₄(103) on 11 of HfTe₂(0001), with [33-1] along [5-4-10], in 149.7 Å² and 166 atoms; the film is strained by +3.7% and −3.4% in the plane and −0.2% along its normal", "values": {"work_of_separation_J_per_m2": 0.56, "shortest_distance_across_A": 2.78, "contact_potential_eV": -0.86}, "standard_errors": {}, "definitions": {"work_of_separation_J_per_m2": "The energy to part the interface into two relaxed slabs, with the film still strained.", "shortest_distance_across_A": "The shortest distance between an atom of the substrate and one of the film.", "contact_potential_eV": "The film's work function less the substrate's, on the bare faces that join."}, "search": ["the learned potential PET-MAD, with D3's dispersion, relaxed 32 placings, and has a work of separation of 0.62 J/m² for this one", "HfTe₂ ends, before relaxing and in one cell of its face, in Te, Hf at 1.7 Å", "SrGa₄ ends, before relaxing and in one cell of its face, in Ga₂, Sr at 0.7 Å, Ga₂ at 1.2 Å, Ga₂ at 2.9 Å"], "other_endings": [], "bonding": "shortest distance across 2.78 Å (Ga–Te, the film's atom first); contacts within 1.17 times their covalent radii and 0.7 Å of both atoms' shortest: Ga–Te 2.0 per nm² at 2.78–3.01 Å, Sr–Te 4.7 per nm² at 3.41–3.65 Å", "structure": {"cell_A": [[-1.982, 10.299, 0.0], [-13.874, -3.433, 0.0], [0.0, 0.0, 38.4]], "symbols": "Te Hf Te Te Hf Te Te Hf Te Te Hf Te Te Hf Te Te Hf Te Te Hf Te Te Hf Te Te Hf Te Te Hf Te Te Hf Te Te Hf Te Te Hf Te Te Hf Te Te Hf Te Te Hf Te Te Hf Te Te Hf Te Te Hf Te Te Hf Te Te Hf Te Te Hf Te Ga Ga Sr Ga Ga Ga Ga Sr Ga Ga Ga Ga Sr Ga Ga Ga Ga Sr Ga Ga Ga Ga Sr Ga Ga Ga Ga Sr Ga Ga Ga Ga Sr Ga Ga Ga Ga Sr Ga Ga Ga Ga Sr Ga Ga Ga Ga Sr Ga Ga Ga Ga Sr Ga Ga Ga Ga Sr Ga Ga Ga Ga Sr Ga Ga Ga Ga Sr Ga Ga Ga Ga Sr Ga Ga Ga Ga Sr Ga Ga Ga Ga Sr Ga Ga Ga Ga Sr Ga Ga Ga Ga Sr Ga Ga Ga Ga Sr Ga Ga", "substrate_atoms": 66, "positions_from_the_learned_potential_A": [[-9.91, 1.14, 6.6], [-11.9, -0.01, 8.36], [-11.9, 2.29, 10.1], [-9.9, 1.14, 13.5], [-11.97, 0.02, 15.17], [-11.92, 2.33, 17.0], [-11.9, 4.57, 6.6], [-13.88, 3.42, 8.36], [-13.88, 5.72, 10.1], [-11.86, 4.55, 13.42], [-13.91, 3.43, 15.1], [-13.94, 5.71, 16.87], [-5.95, 1.14, 6.6], [-7.93, -0.01, 8.36], [-7.93, 2.29, 10.1], [-5.96, 1.14, 13.38], [-7.85, -0.04, 15.16], [-7.86, 2.28, 16.89], [-7.93, 4.57, 6.6], [-9.91, 3.42, 8.36], [-9.91, 5.72, 10.1], [-7.93, 4.55, 13.47], [-9.94, 3.43, 15.21], [-9.89, 5.78, 16.97], [-9.91, 8.01, 6.6], [-11.9, 6.86, 8.36], [-9.91, -1.14, 10.1], [-9.9, 7.97, 13.45], [-11.91, 6.82, 15.16], [-9.93, -1.15, 16.87], [-1.99, 1.14, 6.6], [-3.97, -0.01, 8.36], [-3.97, 2.29, 10.1], [-1.97, 1.17, 13.33], [-3.94, 0.02, 15.06], [-3.92, 2.27, 16.88], [-3.97, 4.57, 6.6], [-5.95, 3.42, 8.36], [-5.95, 5.72, 10.1], [-3.95, 4.58, 13.33], [-5.84, 3.42, 15.13], [-5.84, 5.7, 16.9], [-5.95, 8.01, 6.6], [-7.93, 6.86, 8.36], [-5.95, -1.14, 10.1], [-5.94, 8.0, 13.37], [-7.87, 6.86, 15.15], [-5.88, -1.13, 16.92], [-11.9, -2.29, 6.6], [-1.99, 10.29, 8.36], [-13.88, -1.14, 10.1], [-11.87, -2.26, 13.43], [-0.02, 0.01, 15.09], [-13.92, -1.15, 16.94], [-13.88, 1.14, 6.6], [-1.99, 3.42, 8.36], [-1.99, 5.72, 10.1], [-13.86, 1.14, 13.37], [-1.99, 3.46, 15.08], [-1.97, 5.73, 16.86], [-1.99, 8.01, 6.6], [-3.97, 6.86, 8.36], [-3.97, 9.15, 10.1], [-1.95, 8.04, 13.34], [-3.9, 6.87, 15.07], [-3.98, 9.13, 16.85], [-6.97, 4.62, 31.73], [-4.08, -0.8, 31.8], [-4.39, 2.45, 31.24], [-7.76, 2.31, 30.86], [-9.82, 3.82, 30.46], [-4.47, -0.31, 29.15], [-6.54, 1.25, 28.86], [-6.98, 4.53, 28.34], [-2.41, 0.96, 27.96], [-4.43, 2.46, 27.73], [-7.13, 1.78, 26.33], [-9.14, 3.36, 26.06], [-4.59, -0.26, 25.65], [-5.01, 2.98, 25.24], [-7.01, 4.56, 24.97], [-9.67, 3.92, 23.55], [-3.81, 1.92, 23.37], [-7.16, 1.85, 22.96], [-7.52, 5.14, 22.45], [-4.68, -0.25, 22.18], [-4.21, 2.67, 20.93], [-6.37, 4.07, 20.51], [-1.79, 0.66, 19.72], [-5.11, 0.55, 19.67], [-7.26, 1.85, 19.59], [-9.94, 1.18, 31.73], [-9.03, 6.07, 31.8], [-7.37, -0.98, 31.24], [-10.74, -1.13, 30.86], [-12.8, 0.39, 30.46], [-9.43, 6.56, 29.15], [-9.52, -2.18, 28.86], [-9.95, 1.1, 28.34], [-7.36, 7.82, 27.96], [-7.41, -0.97, 27.73], [-10.1, -1.65, 26.33], [-12.11, -0.07, 26.06], [-9.55, 6.61, 25.65], [-7.98, -0.45, 25.24], [-9.98, 1.13, 24.97], [-12.64, 0.48, 23.55], [-6.79, -1.51, 23.35], [-10.12, -1.59, 22.95], [-10.49, 1.68, 22.45], [-9.63, 6.57, 22.23], [-7.19, -0.75, 20.89], [-9.35, 0.65, 20.47], [-6.76, 7.48, 19.82], [-10.06, 7.38, 19.78], [-10.22, -1.59, 19.59], [-12.91, -2.25, 31.73], [-12.01, 2.64, 31.8], [-12.32, 5.89, 31.24], [-1.82, 9.17, 30.86], [-1.9, 0.39, 30.46], [-12.4, 3.13, 29.15], [-14.47, 4.69, 28.86], [-12.92, -2.33, 28.34], [-10.34, 4.39, 27.96], [-12.36, 5.9, 27.73], [-15.06, 5.22, 26.33], [-1.21, -0.07, 26.06], [-12.52, 3.17, 25.65], [-12.94, 6.41, 25.24], [-12.95, -2.31, 24.97], [-1.71, 0.5, 23.54], [-11.76, 5.35, 23.33], [-15.08, 5.28, 22.94], [-13.48, -1.72, 22.39], [-12.61, 3.11, 22.28], [-12.17, 6.11, 20.86], [-12.33, -2.77, 20.4], [-9.76, 3.95, 19.86], [-13.04, 3.91, 19.86], [-15.15, 5.26, 19.52], [-3.99, 8.05, 31.73], [-1.11, 2.64, 31.8], [-1.42, 5.89, 31.24], [-4.79, 5.74, 30.86], [-6.85, 7.25, 30.46], [-1.5, 3.13, 29.15], [-3.57, 4.69, 28.86], [-4.0, 7.97, 28.34], [-13.31, 0.96, 27.96], [-1.46, 5.9, 27.73], [-4.16, 5.22, 26.33], [-6.16, 6.79, 26.06], [-1.62, 3.17, 25.65], [-2.04, 6.41, 25.24], [-4.04, 7.99, 24.97], [-6.66, 7.37, 23.53], [-14.74, 1.91, 23.35], [-4.19, 5.3, 22.94], [-4.54, 8.6, 22.37], [-1.73, 3.16, 22.2], [-1.27, 6.09, 20.9], [-3.4, 7.51, 20.36], [-12.74, 0.54, 19.84], [-2.18, 3.99, 19.65], [-4.36, 5.27, 19.53]], "relaxed_positions_A": [[-9.91, 1.14, 6.6], [-11.9, -0.01, 8.36], [-11.9, 2.29, 10.1], [-9.91, 1.15, 13.47], [-11.93, -0.01, 15.14], [-11.93, 2.33, 16.97], [-11.9, 4.57, 6.6], [-13.88, 3.42, 8.36], [-13.88, 5.72, 10.1], [-11.86, 4.56, 13.39], [-13.89, 3.44, 15.08], [-13.94, 5.7, 16.85], [-5.95, 1.14, 6.6], [-7.93, -0.01, 8.36], [-7.93, 2.29, 10.1], [-5.99, 1.15, 13.36], [-7.89, -0.03, 15.15], [-7.88, 2.28, 16.88], [-7.93, 4.57, 6.6], [-9.91, 3.42, 8.36], [-9.91, 5.72, 10.1], [-7.94, 4.58, 13.44], [-9.93, 3.44, 15.18], [-9.9, 5.79, 16.95], [-9.91, 8.01, 6.6], [-11.9, 6.86, 8.36], [-9.91, -1.14, 10.1], [-9.92, 7.99, 13.41], [-11.91, 6.82, 15.14], [-9.93, -1.16, 16.86], [-1.99, 1.14, 6.6], [-3.97, -0.01, 8.36], [-3.97, 2.29, 10.1], [-1.97, 1.17, 13.34], [-3.96, 0.04, 15.04], [-3.93, 2.29, 16.86], [-3.97, 4.57, 6.6], [-5.95, 3.42, 8.36], [-5.95, 5.72, 10.1], [-3.97, 4.59, 13.32], [-5.89, 3.44, 15.1], [-5.87, 5.72, 16.87], [-5.95, 8.01, 6.6], [-7.93, 6.86, 8.36], [-5.95, -1.14, 10.1], [-5.96, 8.02, 13.35], [-7.9, 6.89, 15.12], [-5.9, -1.12, 16.9], [-11.9, -2.29, 6.6], [-1.99, 10.29, 8.36], [-13.88, -1.14, 10.1], [-11.88, -2.27, 13.4], [-0.01, 0.0, 15.08], [-13.93, -1.14, 16.92], [-13.88, 1.14, 6.6], [-1.99, 3.42, 8.36], [-1.99, 5.72, 10.1], [-13.85, 1.15, 13.36], [-1.99, 3.47, 15.06], [-1.98, 5.75, 16.82], [-1.99, 8.01, 6.6], [-3.97, 6.86, 8.36], [-3.97, 9.15, 10.1], [-1.96, 8.05, 13.32], [-3.93, 6.89, 15.04], [-4.01, 9.15, 16.83], [-7.04, 4.63, 31.75], [-4.15, -0.79, 31.82], [-4.46, 2.46, 31.26], [-7.83, 2.32, 30.88], [-9.89, 3.83, 30.48], [-4.54, -0.3, 29.17], [-6.61, 1.26, 28.88], [-7.04, 4.54, 28.36], [-2.48, 0.97, 27.98], [-4.5, 2.47, 27.75], [-7.2, 1.79, 26.35], [-9.2, 3.37, 26.08], [-4.66, -0.25, 25.67], [-5.08, 2.99, 25.26], [-7.08, 4.57, 24.99], [-9.66, 3.93, 23.54], [-3.87, 1.87, 23.36], [-7.19, 1.85, 22.97], [-7.52, 5.16, 22.44], [-4.74, -0.29, 22.2], [-4.16, 2.72, 20.9], [-6.4, 4.02, 20.51], [-1.76, 0.66, 19.71], [-5.03, 0.61, 19.67], [-7.28, 1.79, 19.58], [-10.01, 1.19, 31.75], [-9.1, 6.08, 31.82], [-7.44, -0.97, 31.26], [-10.81, -1.12, 30.88], [-12.87, 0.4, 30.48], [-9.5, 6.57, 29.17], [-9.59, -2.17, 28.88], [-10.02, 1.11, 28.36], [-7.43, 7.83, 27.98], [-7.48, -0.96, 27.75], [-10.17, -1.64, 26.35], [-12.18, -0.06, 26.08], [-9.62, 6.61, 25.67], [-8.05, -0.44, 25.26], [-10.05, 1.14, 24.99], [-12.63, 0.49, 23.54], [-6.84, -1.56, 23.35], [-10.16, -1.58, 22.96], [-10.5, 1.71, 22.43], [-9.69, 6.54, 22.24], [-7.12, -0.69, 20.89], [-9.35, 0.6, 20.49], [-6.74, 7.47, 19.81], [-10.0, 7.47, 19.8], [-10.24, -1.63, 19.58], [-12.98, -2.24, 31.75], [-12.08, 2.65, 31.82], [-12.39, 5.9, 31.26], [-1.89, 9.18, 30.88], [-1.97, 0.4, 30.48], [-12.47, 3.14, 29.17], [-14.54, 4.7, 28.88], [-12.99, -2.32, 28.36], [-10.41, 4.4, 27.98], [-12.43, 5.91, 27.75], [-15.13, 5.23, 26.35], [-1.28, -0.06, 26.08], [-12.59, 3.18, 25.67], [-13.01, 6.42, 25.26], [-13.02, -2.3, 24.99], [-1.71, 0.5, 23.53], [-11.81, 5.31, 23.34], [-15.11, 5.29, 22.96], [-13.49, -1.7, 22.38], [-12.67, 3.09, 22.28], [-12.09, 6.16, 20.87], [-12.32, -2.82, 20.43], [-9.73, 3.94, 19.86], [-12.98, 4.01, 19.84], [-15.2, 5.22, 19.55], [-4.06, 8.06, 31.75], [-1.18, 2.65, 31.82], [-1.49, 5.9, 31.26], [-4.86, 5.75, 30.88], [-6.92, 7.26, 30.48], [-1.57, 3.14, 29.17], [-3.64, 4.7, 28.88], [-4.07, 7.97, 28.36], [-13.38, 0.97, 27.98], [-1.53, 5.91, 27.75], [-4.23, 5.23, 26.35], [-6.23, 6.8, 26.08], [-1.69, 3.18, 25.67], [-2.11, 6.42, 25.26], [-4.11, 8.0, 24.99], [-6.66, 7.39, 23.52], [-14.79, 1.87, 23.34], [-4.22, 5.29, 22.96], [-4.55, 8.6, 22.36], [-1.79, 3.12, 22.2], [-1.2, 6.16, 20.87], [-3.41, 7.46, 20.36], [-12.71, 0.54, 19.83], [-2.14, 4.09, 19.66], [-4.41, 5.21, 19.54]], "largest_force_eV_per_A": 0.019}, "run_times": ["structure search with the learned potential PET-MAD and D3 (166 atoms): 158 s on 16 vCPUs (AMD EPYC).", "r²SCAN+rVV10 relaxation of a slab in our DFT code, 3 runs (66 to 166 atoms): 179 to 686 s each on 16 vCPUs (AMD EPYC, Intel Xeon).", "r²SCAN+rVV10 single point of a slab in our DFT code, 3 runs (66 to 166 atoms): 82 to 338 s each on 16 vCPUs (AMD EPYC)."]}